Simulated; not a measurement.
{"formula": "La4RhGe", "space_group": "C2/c", "property": "Bader charges", "method": {"name": "r²SCAN, with Bader's analysis of the density", "program": "our DFT code", "known_error": "In our tests on over 100 crystals, our DFT code's and VASP's mean charges of an element differed by 0.01 e in the median, and by about 0.3 e at most, in perchlorates, where our DFT code's match a calculation with all the electrons."}, "notes": ["Sites are numbered by element in the order of the structure's list, and are given only where an element's atoms differ by 0.05 e or more.", "A Bader charge is not an oxidation state: in a salt it's usually smaller, and in an alloy it also counts how the atoms share the space.", "Our own script averages the atoms' charges, and gives any maximum of the density on a bond between two like atoms of a non-metal or metalloid to those atoms.", "Electrons between the atoms, as in an electride, count as an atom's unless the density has a maximum there."], "caution": "The crystal's structure or ground state is in some doubt; see the notes after the results.", "structure": {"cell": {"a": 8.956, "b": 14.38, "c": 6.296, "beta": 119.58}, "sites": [["La", "8f", 0.1199, 0.1928, 0.0771], ["La", "8f", 0.2179, 0.4346, 0.3225], ["Rh", "4e", 0, 0.0067, 0.25], ["Ge", "4e", 0, 0.6203, 0.25]], "relaxed_in": "r²SCAN", "starting_structure": "a calculated one from the Alexandria database"}, "values": {"mean_charges_e": {"La": 0.85, "Rh": -1.56, "Ge": -1.85}, "charges_of_unlike_sites_e": {"La1": 0.73, "La2": 0.98}, "mean_basin_volumes_Å3": {"La": 28.9, "Rh": 26.2, "Ge": 34.5}}, "ground_state": {"method": "r²SCAN", "program": "our DFT code", "energy_above_hull_meV_per_atom": 78, "magnetic_order": "none", "kind_of_order_is_decided_in_this_method": false}, "notes_on_the_results": {"notes": ["The remaining notes are on the crystal's structure and ground state.", "The magnetic order is undecided, since the lowest states are too close to rank with confidence."]}, "run_times": {"this_property": ["Our DFT code, r²SCAN single point with Bader charges (12 atoms, 288 k-points): 23 s on 16 vCPUs (AMD EPYC)."]}}